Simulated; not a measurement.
{"title": "A matched pair for the selective deposition of Mo: Mo(CO)₆, with EtSH as the inhibitor, on Mo(110) and on SiO₂", "precursor": "Mo(CO)₆ [hexacarbonylmolybdenum]", "inhibitor": "EtSH [ethanethiol]", "co-reactant": "H₂ [hydrogen]", "series": ["Selective deposition: Mo(CO)₆ [hexacarbonylmolybdenum], after each inhibitor, on two surfaces. The first is bare Mo(110), and the second is amorphous SiO₂ with 4.1 OH per nm²"], "method": "Plane-wave PAW DFT, on periodic slabs. Learned potentials quenched any glass and proposed the poses and paths, and r²SCAN+rVV10 refined the lowest, so it gives the structures, bond lengths and charges. The other functionals' energies are single points on those structures, with hybrids only where the slab has a gap. A lower pose or path may exist, and only a few sorts of first reaction were searched. On a layer those were up to three sorts at what is left of the surface, and one attack on the inhibitor.", "known_errors": "Such calculations failed our test of whether they predict a measured selectivity. A kinetic rule, which we fixed beforehand, turned their energies into a call of growth on one surface, on the other, or with no selectivity. It was right for 22 of 50 published cases (44%), where always saying “no selectivity” is right for 25. Of the 25 selective cases it got 6 and had 3 backwards, and it called 9 of the other 25 selective. Where all the functionals agreed it was right for 19 of 38. On 24 further cases it got 11, as does that same guess. This tests the slabs, the energies and that rule together, and says nothing of any one energy's accuracy. The simpler comparisons of rates that are given here weren't tested themselves, and neither they nor the methods' agreement should be read as a forecast of whether or where a film grows. Each surface is one small, ideal patch, which is taken to stay as it is. A rate is that of the most reactive site that was found, however scarce, so a face with few such sites can seem as reactive as one with many. Steps, grain boundaries, dirt, later reactions, the precursor's decomposition in the gas and the growth of nuclei are left out, so a ratio of first steps' rates isn't a film's selectivity. This method's transition states missed our check against measurements: r²SCAN+rVV10 put 18 of 19, mostly of small molecules on silicon and metals, lower against the gas than experiments do, and was off by 0.38 eV on average (76% of their mean size, or 3.7 decades in a rate at 250 °C), and rev-vdW-DF2 by 0.30 eV (59%). A second check judged r²SCAN+rVV10's mean errors by pass marks that we fixed beforehand. Its measurements are mostly of small molecules, and its desorptions mostly of weakly bound ones, near 200 K. The 55 free-energy barriers to desorption from metals were 22% off, mostly too high, which passes, but is no better than guessing one value for all (rev-vdW-DF2 was 30% off, mostly too low, and misses). Without Au and Ag r²SCAN+rVV10's error is 32%, which would miss. The 31 on bare oxides and graphite were 18% off, which passes (rev-vdW-DF2 was 29% off, and misses). The 20 prefactors of desorption were 1.5 decades off, mostly too high, which only just passes, but is no better than guessing one value for all. The 16 free-energy barriers to a first reaction on metals were 26% off, mostly too low, which misses (rev-vdW-DF2 was 26% off, mostly too low, and misses). The 14 free-energy barriers to a layer's decomposition on metals were 51% off, mostly too high, which misses, and is no better than guessing one value for all (rev-vdW-DF2 was 50% off, and misses). The worst was four times too high, in a perfect layer that left its fragments no free site, and 3 more layers gave no value. The 10 chances that a precursor reacts at a collision were 4.2 decades off, too high in 8, which misses, and is no better than guessing one value for all (rev-vdW-DF2 was 4.0 decades off, too high in 8, and misses). About half of those references are our estimates from the dose that saturates a face, whereas the calculation is for its best site. The 12 chances that H₂ or CH₄ reacts at a collision with a metal were 1.6 decades off, too high in 12, which passes (rev-vdW-DF2 was 1.0 decades off, too high in 10, and passes). The 43 full layers' densities were 27% off, which misses. On metals the outcome was right for 42 of 43 molecules that react on heating, and 18 of 27 that leave whole, which misses. Another 5 of its slowest cases hadn't ended. No rate was checked for a precursor of Mo, Ru or Hf, on a native oxide, or for any precursor on a layer. The SiO₂ slab isn't in its lowest form. The values here count from the slab as it was prepared, unless they say otherwise.", "definitions": "Energies are electronic ones, in eV, with no zero-point term. A binding energy, a top and a reaction energy count from the surface and the molecule apart, and are negative where they lie lower. A reaction's top is its highest saddle, or what stands in for one, and its products may lie higher still. Its barrier is that top above the whole molecule's bound state, as it's given. No barrier was searched between that state and the gas or a path's start, so the desorption barrier is taken as the binding's size. A reaction's values are those of the site where its path was followed, and its product may lie lower at another. A table of the fastest reaction's rates takes each method's own fastest at each temperature. But on a layer each reaction's way in from the gas was followed too, and gives the top where it's the harder step. A layer's loss counts from the intact layer, with any co-reactant apart. It's that of one of the better-held molecules, so a weaker one may go sooner, and the last ones later. A method that has no value for it is given r²SCAN+rVV10's in the fates. Those and the uptakes are a freshly dosed layer's, before any co-reactant. A star marks what is bound to the surface, and ·H a molecule or ligand that has taken up a hydrogen.", "rates": {"about": "Rates are by transition-state theory, from each named method's energies on r²SCAN+rVV10's structures, with a value for each temperature. The spread is the range of the methods' logarithms. rev-vdW-DF2 and optB88-vdW are close kin, so their agreement shows little. Gases are ideal, with their translation, rigid rotation, symmetry number and spin. Calculated vibrations are r²SCAN+rVV10's harmonic ones, of the whole molecule and of the surface's light atoms that it engages. A small imaginary one counts as real, and any under 50 cm⁻¹ is raised to that. Estimated vibrations come from a rule of ours, which turns a gas's rigid motions into soft vibrations and is fitted to calculated ones, so their prefactors are only typical ones. On 919 calculated states, most of them outside that fit, it misses the free energy's thermal part by 12% on average (about 13-fold in a rate at 280 °C), and by far more with bulky ligands, so it's shifted to match a like calculated state where there is one. For a bulky precursor that is bonded or reacting on an insulator's layer, that shift instead comes from fits of ours to how tightly its structure is held, made on about 4,000 calculated states. With each face left out in turn, they miss those states' thermal part by 5% on average (about threefold in a rate at 250 °C). They're less sure in the most crowded states, and at a top that is no saddle. On a conductor's layer the same fits are used, and are less sure, since they were made on insulators. They're corrected there by half of their mean miss on the clean face, for that precursor or else for others. Every site is taken to cover 0.2 nm², to match the calculated one, to ignore its neighbours and to trap each molecule that strikes it while it's empty. Desorption follows from that by detailed balance. “At once” marks a constant over kT/h, about 10¹³ s⁻¹, where this theory fails and no spread is given. A reaction's rate is how fast an unreacted site is converted for good, if that were its only reaction. A product can fall back until its by-product leaves, or until a further step uses it up, which is assumed to take a second. Only the time that a site spends unreacted is counted, so a rate can exceed that step's. A reaction with no barrier, whose product lies below the bound molecule, is taken straight from the gas, with no wait as that molecule, so its rate is an upper limit. A layer's group that leaves as a molecule counts as lost only once it's in the gas. An H atom that splits off an arriving molecule on a metal is assumed not to return. The rate includes the wait for a molecule, so it can't exceed the collisions, and methods that all reach that limit may still differ on the barrier. Tunnelling, other conformers and a weakly bound molecule's free gliding are left out, so the spread isn't the whole error. These are single steps on an ideal face, and not rates of growth.", "celsius": [150, 250, 350], "pressures_Pa": {"precursor": 10, "inhibitor": 100, "co-reactant": 100}}, "surfaces": {"Mo(110)": {"is": "bare Mo(110)", "work_function_eV": {"r²SCAN+rVV10": 4.74}}, "SiO₂": {"is": "amorphous SiO₂ with 4.1 OH per nm²", "note": "This is one patch of 1.5 nm² of one glass, whose sites differ from each other and from other patches'. It has strained small rings, and hollows about 5 Å deep.", "slab's_band_edges_from_the_vacuum_eV": {"r²SCAN+rVV10": {"highest_filled": -8.15, "lowest_empty": -1.93}, "HSE06-D3(BJ)": {"highest_filled": -9.09, "lowest_empty": -1.75}}}}, "precursor_on_the_clean_surfaces": {"Mo(110)": {"doubts": ["Some of these results are doubtful; see the notes after them."], "whole_molecule": {"held_by": "9 bonds between its C and the face's Mo, 4 bonds between its Mo and the face's Mo and 5 bonds between its O and the face's Mo", "shortest_distances_Å": {"its C to the face's Mo": 2.02, "its Mo to the face's Mo": 2.69, "its O to the face's Mo": 2.12}, "its_most_stretched_bond": "Mo–C, by 22%", "bader_charge_of_the_bound_molecule_e": -3.18, "binding_energy_eV": {"r²SCAN+rVV10": -5.35, "rev-vdW-DF2": -4.77, "optB88-vdW": -4.51, "spread": "0.84 eV (16%)"}, "vibrations": "calculated", "desorption": {"log10_prefactor_per_second_at_250_C": 20.0, "log10_rate_constant_per_second": {"r²SCAN+rVV10": [-44.3, -32.0, -23.7], "rev-vdW-DF2": [-37.4, -26.4, -19.0], "optB88-vdW": [-34.3, -23.9, -16.9], "spread": [10.0, 8.1, 6.8]}}}, "fastest_reaction_by_r²SCAN+rVV10_at_250_C": {"equation": "Mo(CO)₆ → Mo(CO)₅* + CO*", "doubts": ["Some of these results are doubtful; see the notes after them."], "sort": "scission of its Mo–CO bond", "lengths_at_its_top_Å": {"Mo–C, parting": 2.7}, "bader_charge_of_the_gas's_atoms_at_its_end_e": -3.06, "reaction_energy_eV": {"r²SCAN+rVV10": -5.92, "rev-vdW-DF2": -5.3, "optB88-vdW": -5.03, "spread": "0.89 eV (15%)"}, "vibrations": "calculated", "log10_prefactor_per_second_at_250_C": 12.5, "notes_on_the_results": {"doubts": ["One of its bonds parts where no saddle was located, so its saddle is that of another stage.", "Its reaction energy is that of a lower form of the product, to which no way was calculated."]}}, "notes_on_the_results": {"doubts": ["The bound molecule has a bond far longer than in the gas (Mo–C, by 22%), so it's only loosely called whole."]}}, "SiO₂": {"cell": "1.45 nm², 101 atoms before the gas, 1×1 k-points and 540 eV", "whole_molecule": {"held_by": "2 hydrogen bonds between its O and the face's H", "shortest_distances_Å": {"its O to the face's H": 1.9}, "bader_charge_of_the_bound_molecule_e": 0.0, "binding_energy_eV": {"r²SCAN+rVV10": -0.76, "rev-vdW-DF2": -0.64, "optB88-vdW": -0.95, "HSE06-D3(BJ)": -0.89, "ωB97M-V": -0.78, "spread": "0.31 eV (41%)"}, "vibrations": "calculated", "desorption": {"log10_prefactor_per_second_at_250_C": 17.6, "log10_rate_constant_per_second": {"r²SCAN+rVV10": [9.9, 11.4, 12.3], "rev-vdW-DF2": [11.3, 12.5, "at once"], "optB88-vdW": [7.5, 9.5, 10.8], "HSE06-D3(BJ)": [8.3, 10.1, 11.3], "ωB97M-V": [9.6, 11.1, 12.2], "spread": [3.8, 3.0, null]}}}, "fastest_reaction_by_r²SCAN+rVV10_at_250_C": {"equation": "Mo(CO)₆ → Mo(CO)₅* + CO", "sort": "loss of its CO to the gas", "lengths_at_its_top_Å": {"Mo–C, parting": 3.02, "Mo–O, forming": 2.88}, "reaction_energy_with_the_by_product_in_the_gas_eV": {"r²SCAN+rVV10": 0.25, "rev-vdW-DF2": 0.41, "optB88-vdW": 0.06, "HSE06-D3(BJ)": 0.16, "ωB97M-V": 0.05, "spread": "0.36 eV (144%)"}, "desorption_barrier_of_the_by_product_eV": {"r²SCAN+rVV10": 0.11, "rev-vdW-DF2": 0.09, "optB88-vdW": 0.14, "HSE06-D3(BJ)": 0.12, "ωB97M-V": 0.11, "spread": "0.05 eV (45%)"}, "vibrations": "calculated", "log10_prefactor_per_second_at_250_C": 13.3}}}, "inhibitor_on_the_clean_surfaces": {"Mo(110)": {"whole_molecule": {"held_by": "2 bonds between its S and the face's Mo", "shortest_distances_Å": {"its S to the face's Mo": 2.43}, "bader_charge_of_the_bound_molecule_e": -0.21, "binding_energy_eV": {"r²SCAN+rVV10": -1.92, "rev-vdW-DF2": -1.73, "optB88-vdW": -1.69, "spread": "0.23 eV (12%)"}, "vibrations": "calculated", "desorption": {"log10_prefactor_per_second_at_250_C": 17.3, "log10_rate_constant_per_second": {"r²SCAN+rVV10": [-4.4, -0.2, 2.6], "rev-vdW-DF2": [-2.2, 1.5, 4.0], "optB88-vdW": [-1.7, 1.9, 4.4], "spread": [2.7, 2.1, 1.8]}}}, "fastest_reaction_by_r²SCAN+rVV10_at_250_C": {"equation": "EtSH → C₂H₅S* + H*", "doubts": ["Some of these results are doubtful; see the notes after them."], "sort": "a reaction in which its S–H bond parts", "bader_charge_of_the_gas's_atoms_at_its_end_e": -1.07, "vibrations": "calculated", "notes_on_the_results": {"doubts": ["No barrier was found on the path to its product, so its rate is an upper limit."]}}, "other_reactions": [{"equation": "EtSH → SEt* + H*, by S–H scission"}, {"equation": "EtSH → C₂H₅S* + H*, by C–H scission"}]}, "SiO₂": {"cell": "1.45 nm², 101 atoms before the gas, 1×1 k-points and 540 eV", "whole_molecule": {"held_by": "2 hydrogen bonds between its S and the face's H", "shortest_distances_Å": {"its S to the face's H": 2.38}, "bader_charge_of_the_bound_molecule_e": 0.08, "binding_energy_eV": {"r²SCAN+rVV10": -0.8, "rev-vdW-DF2": -0.8, "optB88-vdW": -0.97, "HSE06-D3(BJ)": -0.91, "ωB97M-V": -0.79, "spread": "0.18 eV (22%)"}, "vibrations": "calculated", "desorption": {"log10_prefactor_per_second_at_250_C": 16.1, "log10_rate_constant_per_second": {"r²SCAN+rVV10": [7.9, 9.5, 10.5], "rev-vdW-DF2": [8.0, 9.5, 10.6], "optB88-vdW": [5.9, 7.9, 9.2], "HSE06-D3(BJ)": [6.6, 8.5, 9.7], "ωB97M-V": [8.0, 9.6, 10.6], "spread": [2.1, 1.7, 1.4]}}}, "fastest_reaction_by_r²SCAN+rVV10_at_250_C": {"equation": "OH* + EtSH → SEt* + H₂O", "sort": "condensation of its S–H with the face's O–H group", "lengths_at_its_top_Å": {"S–H, parting": 2.23, "Si–O, parting": 1.98, "H–O, forming": 0.97, "Si–S, forming": 2.25}, "reaction_energy_with_the_by_product_in_the_gas_eV": {"r²SCAN+rVV10": 0.5, "rev-vdW-DF2": 0.47, "optB88-vdW": 0.36, "HSE06-D3(BJ)": 0.39, "ωB97M-V": 0.46, "spread": "0.14 eV (28%)"}, "desorption_barrier_of_the_by_product_eV": {"r²SCAN+rVV10": 0.2, "rev-vdW-DF2": 0.06, "optB88-vdW": 0.13, "HSE06-D3(BJ)": 0.06, "ωB97M-V": 0.17, "spread": "0.14 eV (70%)"}, "vibrations": "calculated", "log10_prefactor_per_second_at_250_C": 11.4}, "other_reactions": [{"equation": "EtSH → SEt* + H*, by S–H scission, opening one of the face's Si–O bonds", "notes_on_the_results": {"doubts": ["At 250 °C its product mostly falls back.", "A path with a saddle 0.22 eV lower was passed over, for its poorer product or its other stages."]}}]}}, "inhibitor_layers": {"Mo(110)": {"form": "a layer of C₂H₅S from EtSH, held by S–Mo bonds (EtSH → C₂H₅S* + ½ H₂)", "molecules_in_the_cell": 9, "molecules_per_nm2": 5.9, "height_Å": 5.4, "bonds_to_the_face": {"S–Mo": {"for_each_molecule": 3.0, "mean_Å": 2.49}}, "share_of_the_face_hidden_from_above": 0.97, "widest_opening_from_above_Å": 0.5, "widest_opening_with_one_missing_Å": 0.9, "energy_of_adding_the_first_eV": {"r²SCAN+rVV10": -2.87, "rev-vdW-DF2": -2.68, "optB88-vdW": -2.63, "spread": "0.24 eV (8%)"}, "loss_by_heat": {"equation": "C₂H₅S* → C₂H₅* + S*", "doubts": ["Some of these results are doubtful; see the notes after them."], "reaction_energy_eV": {"r²SCAN+rVV10": 0.01, "rev-vdW-DF2": -0.01, "optB88-vdW": -0.02, "spread": "0.03 eV"}, "vibrations": "calculated and estimated", "log10_rate_of_crossing_its_top_per_molecule_per_second": {"r²SCAN+rVV10": [7.0, 8.2, 9.1], "rev-vdW-DF2": [8.2, 9.2, 9.9], "optB88-vdW": [8.2, 9.2, 9.9], "spread": [1.2, 1.0, 0.8]}, "notes_on_the_results": {"doubts": ["By r²SCAN+rVV10 at 250 °C its product mostly falls back, so its rate of crossing is an upper limit on its decomposing by this path.", "In C₂H₅S* → C₂H₅* + S* nothing was followed to the gas. Its products lie where the path ended, which may be far above their lowest places. So the molecule may decompose nearly as fast as it crosses that top.", "The layer is crowded, in that its weakest molecule gains 0.7 eV less than a lone one in r²SCAN+rVV10. Any one molecule's loss can relieve that, so a fast loss may only thin the layer."]}}, "loss_by_H₂": {"equation": "C₂H₅S* + H₂ → EtSH + H*", "doubts": ["Where a top has no imaginary vibration, its softest one is taken as the reaction's.", "Some of these results are doubtful; see the notes after them."], "reaction_energy_with_the_by_product_in_the_gas_eV": {"r²SCAN+rVV10": 1.58, "rev-vdW-DF2": 1.5, "optB88-vdW": 1.61, "spread": "0.11 eV (7%)"}, "vibrations": "calculated", "log10_rate_per_molecule_per_second": {"r²SCAN+rVV10": [-10.8, -6.6, -4.4], "rev-vdW-DF2": [-9.2, -5.9, -4.1], "optB88-vdW": [-10.5, -7.0, -4.9], "spread": [1.6, 1.1, 0.8]}, "notes_on_the_results": {"doubts": ["Its top has no imaginary vibration among the atoms that were moved, so it's very flat, or needs more of the face to move.", "This is of H₂'s binding. No bound state of the whole molecule was found.", "The layer is crowded, in that its weakest molecule gains 0.7 eV less than a lone one in r²SCAN+rVV10. Any one molecule's loss can relieve that, so a fast loss may only thin the layer."]}}}, "SiO₂": {"no_layer": "No layer was built, since by r²SCAN+rVV10 the whole molecule leaves within a second even at 100 °C, and no reaction that was found would leave a lasting product within an hour at 1 kPa and up to 400 °C."}}, "precursor_on_a_full_layer": {"Mo(110)": {"note": "These take the layer as given, though r²SCAN+rVV10 doesn't show it to stay at 150 or 250 or 350 °C.", "cell": "1.54 nm², with 160 atoms in the slab and its layer, 2×2 k-points and a cutoff of 540 eV", "not_searched": ["The products of scission of its Mo–CO bond didn't keep their bonds as DFT relaxed them."], "whole_molecule": {"held_by": "no bond or hydrogen bond, going by distances", "shortest_distances_Å": {"its O to an inhibitor's H": 2.58}, "height_of_its_Mo_above_the_undisturbed_layer's_highest_heavy_atom_Å": 3.6, "bader_charge_of_the_bound_molecule_e": -0.18, "binding_energy_eV": {"r²SCAN+rVV10": -0.46, "rev-vdW-DF2": -0.38, "optB88-vdW": -0.57, "spread": "0.19 eV (41%)"}, "vibrations": "estimated", "desorption": {"log10_rate_constant_per_second": {"r²SCAN+rVV10": [12.3, "at once", "at once"], "rev-vdW-DF2": ["at once", "at once", "at once"], "optB88-vdW": [11.0, 12.0, 12.7]}}}}}, "precursor_on_a_layer_with_one_molecule_missing": {"Mo(110)": {"note": "These take the layer as given, though r²SCAN+rVV10 doesn't show it to stay at 150 or 250 or 350 °C.", "cell": "1.54 nm², with 152 atoms in the slab and its layer, 2×2 k-points and a cutoff of 540 eV", "whole_molecule": {"held_by": "no bond or hydrogen bond, going by distances", "shortest_distances_Å": {"its O to an inhibitor's H": 2.53}, "height_of_its_Mo_above_the_undisturbed_layer's_highest_heavy_atom_Å": 2.1, "bader_charge_of_the_bound_molecule_e": -0.17, "binding_energy_eV": {"r²SCAN+rVV10": -0.35, "rev-vdW-DF2": -0.08, "optB88-vdW": -0.27, "spread": "0.27 eV (77%)"}, "vibrations": "estimated", "desorption": {"log10_rate_constant_per_second": {"r²SCAN+rVV10": ["at once", "at once", "at once"], "rev-vdW-DF2": ["at once", "at once", "at once"], "optB88-vdW": ["at once", "at once", "at once"]}}}}}, "comparison": {"about": "These are calculated steps on ideal slabs, and no forecast of whether or where a film grows, even where the methods agree. A rule that we built on such steps called 22 of 50 published cases of selective deposition rightly (44%), where always saying “no selectivity” gets 25. What follows comes from the same states as the rates above. The precursor's uptake is how often an empty site gains it for at least a second. Where the bound molecule stays that long, every collision is assumed to count, less any that a calculated saddle before that state turns back. Otherwise it's the collisions times the chance of its likeliest reaction that leaves its central atom there. It has a range where a product can fall back or carry that atom off, or where the whole molecule, if it ignored its neighbours, would fill most sites but leaves within a second, as the further step that uses that state up takes a second or no time. Where r²SCAN+rVV10 has a by-product leave within that second, its calculated exit is the further step, and gives no range. By our own criterion the inhibitor stays where a lone molecule takes the layer's form within 100 s at 100 Pa, and then can't return to the gas within a second. A form that loses an H to a metal, or an acidic one to a bare metallic nitride's N or a metal's adsorbed O (whose hop to the metal is assumed), stays instead unless it's over 0.2 eV uphill in free energy, with that H adsorbed or gone as H₂ at 0.1 Pa, and always where we lack the H's energy. The layer is then taken to be complete, unless heat removes one of its molecules, or takes one over the top of a scission on a metal (other than a β hydrogen's), within a second, which may only thin it, and the precursor then has no rate. Nor has it where a form that wouldn't last crosses such a top, or loses one of two fragments other than H, sooner than it returns to the gas. Otherwise, where no form stays the surface is taken to be clean, though a few molecules may still break there, and where only another form does, whose layer wasn't calculated, the precursor has no rate. A layer is full by our own cut-off on what a further molecule gains, and a missing molecule's site is as it was before the inhibitor came. Further bonds, cross-links and reactions of a molecule's leftover ligands are left out, and only a few sorts of loss were searched. A form that has given off a by-product is assumed not to return, though on a hydroxylated oxide it might, by taking a neighbouring OH's proton.", "the_inhibitor's_fate": {"Mo(110)": {"r²SCAN+rVV10": ["thins or decomposes", "thins or decomposes", "thins or decomposes"], "rev-vdW-DF2": ["thins or decomposes", "thins or decomposes", "thins or decomposes"], "optB88-vdW": ["thins or decomposes", "thins or decomposes", "thins or decomposes"]}, "SiO₂": {"r²SCAN+rVV10": ["reacts too slowly to stay", "reacts too slowly to stay", "reacts too slowly to stay"], "rev-vdW-DF2": ["reacts too slowly to stay", "reacts too slowly to stay", "reacts too slowly to stay"], "optB88-vdW": ["reacts too slowly to stay", "reacts too slowly to stay", "reacts too slowly to stay"], "HSE06-D3(BJ)": ["reacts too slowly to stay", "reacts too slowly to stay", "reacts too slowly to stay"], "ωB97M-V": ["reacts too slowly to stay", "reacts too slowly to stay", "reacts too slowly to stay"]}}, "log10_of_the_precursor's_uptake_on_Mo(110)_over_that_on_SiO₂": {"without the inhibitor": {"r²SCAN+rVV10": [9.9, 8.8, 8.1], "rev-vdW-DF2": [11.6, 10.3, 9.3], "optB88-vdW": [7.1, 6.6, 6.2], "spread": [4.5, 3.7, 3.1]}}, "at_250_C": {"the inhibitor": "By r²SCAN+rVV10, on Mo(110) the inhibitor thins or decomposes, and on SiO₂ it reacts too slowly to stay. On Mo(110) heat breaks up a better-held molecule of the layer in very roughly 10^-8 s (C₂H₅S* → C₂H₅* + S*, +0.0 eV), though its fragments may rejoin. What that leaves can differ from the calculated gap.", "without the inhibitor": "By r²SCAN+rVV10, on Mo(110) the precursor binds by 5.4 eV and stays, and is assumed to be taken up at every collision, which is an upper limit, as any barrier on its way in is left out. On Mo(110) its bound state already has a bond far longer than in the gas, and so is partly reacted. On SiO₂ the precursor is taken up by reacting (Mo(CO)₆ → Mo(CO)₅* + CO), at about 10^-5 s⁻¹. Its calculated uptake is at least tenfold faster on Mo(110) by all 3 methods."}}, "run_times": {"about": "Measured hours of all the calculations that this pair draws on, most of which other records share. A card is a GPU.", "programs": ["dft", "dft", "PET-MAD-S 1.6.0", "simple-dftd3 1.7"], "r²SCAN+rVV10": {"core_hours": 1428.93, "card_hours": 0.12}, "rev-vdW-DF2": {"core_hours": 140.04}, "optB88-vdW": {"core_hours": 123.47}, "HSE06-D3(BJ)": {"core_hours": 0.09, "card_hours": 0.07}, "ωB97M-V": {"core_hours": 0.24, "card_hours": 0.14}, "searches, and other runs": {"core_hours": 427.02, "card_hours": 0.21}}}